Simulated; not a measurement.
{"formula": "V2Rh9Ir", "space_group": "P4/mmm", "property": "plasma frequency and Fermi velocity", "method": {"name": "r²SCAN", "program": "The DFT code and BoltzTraP2 26.3.1", "known_error": "In our tests on 28 metals, its plasma frequencies missed the measured ones by 13% in the median and were mostly too high, most of all in the magnets Fe and FeSn, at 1.7 and 2.6 times the measured."}, "notes": ["BoltzTraP2 interpolated the bands from 5525 irreducible k-points. The sums over the Fermi surface are at 300 K, without spin–orbit coupling. The plasma frequency is Drude's, unscreened. All electrons are taken to have one mean free path λ, which isn't calculated. Correlations that make electrons heavier are left out."], "structure": {"cell": {"a": 3.785, "c": 11.377}, "sites": [["V", "2g", 0, 0, 0.335], ["Rh", "1c", 0.5, 0.5, 0], ["Rh", "2e", 0, 0.5, 0.5], ["Rh", "2h", 0.5, 0.5, 0.3346], ["Rh", "4i", 0, 0.5, 0.1703], ["Ir", "1a", 0, 0, 0]], "relaxed_in": "r²SCAN", "starting_structure": "a calculated one from the Alexandria database"}, "values": {"plasma_frequency_eV": 4.81, "rms_fermi_velocity_1e5_m_per_s": 3.47, "resistivity_times_mean_free_path_1e-16_ohm_m2": 8.45, "lowest_plasma_frequency_eV": 4.12, "highest_plasma_frequency_eV": 5.11, "resistivity_times_mean_free_path_along_best_axis_1e-16_ohm_m2": 7.51, "resistivity_times_mean_free_path_along_worst_axis_1e-16_ohm_m2": 11.3}, "ground_state": {"method": "r²SCAN", "program": "dft", "energy_above_hull_meV_per_atom": 42, "magnetic_order": "none"}, "notes_on_the_results": {"notes": ["The plasma frequency is 5.11 eV in the ab plane and 4.12 along c, with a root mean square of 4.81. On their own k-mesh, these sums have 1.00 states per eV and atom at the Fermi level.", "The resistivity times λ is 7.51 × 10⁻¹⁶ Ω m² in the ab plane and 11.3 along c, with a harmonic mean of 8.45."]}, "run_times": {"this_property": ["r²SCAN single point with band energies (12 atoms, 288 k-points, bands at 56 k-points): 23 s on 4 vCPUs (AMD EPYC).", "r²SCAN single point with band energies, 18 runs (12 atoms, 288 k-points): from 10 s (bands at 126 k-points) to 30 s (bands at 789 k-points) on 16 vCPUs, summing to 6.7 min.", "BoltzTraP2, band interpolation and Boltzmann transport, 5 runs (12 atoms, 16 bands): from 6 s (126 irreducible k-points) to 37 s (2,052 irreducible k-points) on 4 vCPUs (AMD EPYC), summing to 73 s.", "BoltzTraP2, band interpolation and Boltzmann transport (12 atoms, 16 bands, 5,525 irreducible k-points): 2.6 min on 32 vCPUs (AMD EPYC).", "Together these used 3.3 vCPU-hours."]}}